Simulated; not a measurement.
{"material": "amorphous B₆₀H₃₄Si₆ at 1.976 g/cm³", "nominal_atomic_percent": {"B": 60.0, "H": 34.0, "Si": 6.0}, "how_its_cells_were_made": "Learned potentials (NEPs) cooled 6 melts of about 131 atoms (starting temperature 2000 to 2400 K) at 4.4 to 5.2 K/ps, at the stated density. Of several coolings of each, the amorphous one of lowest energy was annealed by the learned potential PET-MAD. The amorphous ones were 6 from NEP89. VASP, in r²SCAN+rVV10 without spin, then relaxed each glass's atoms at 0 K. Springs hindered gas molecules from forming while it was hot. The density is an input. So fast a quench leaves far more dangling bonds than a real film has, and the composition may really crystallise or unmix.", "cells": 6, "density": {"method": "It's an input.", "g_per_cm3": 1.98}, "pressure": {"method": "The static pressure at that density, in r²SCAN+rVV10 by our DFT code.", "known_error": "It was within 1.5 GPa of VASP's in 19 films. It depends on the quench, and isn't a prediction of a deposited film's stress.", "gpa": 7.8}, "thermal_conductivity": {"method": "Calculated by the harmonic theory of Allen and Feldman, in r²SCAN+rVV10 without spin, by our plane-wave PAW DFT code. That relaxed each cell's atoms again at its volume, to 0.003 eV/Å, and found its force constants by perturbation theory, at 500 eV and the k-point (¼, ¼, ¼). They were interpolated to 4×4×4 wavevectors, with the long-ranged forces of the Born charges. Those forces are left out in cell 3, where the filled and empty levels at that k-point, which may be a defect's, lie within 0.5 eV, and the levels there are smeared by 0.05 eV. A mode's diffusivity sums its couplings to the others by the heat flux, and we gave that sum's delta function a Gaussian's standard deviation of 2 meV, which is four spacings of the lower half of the modes. The modes have Bose–Einstein statistics, and the structure is frozen at every temperature. Anharmonicity, the long free paths of sound waves, any electrons' heat and a film's interfaces are left out.", "known_error": "It failed its check, and can read far too low. For 17 films of silicon nitride, silicon and carbon at room temperature, it gave a median 0.7 of the measured value, and 0.4 to 1.0 for eight in ten. It told them apart no better than one constant does. Hydrogenated silicon came out at a third of the measured value, and a bulk diamond-like carbon at under a tenth. Three carbon films read 0.8 to 1.5 at room temperature, and 0.4 to 0.9 at 100 K.", "numerical_tests": "In tests on ten networks' cells, more k-points moved the value at 300 K by 1% or less, and the Born charges' forces by up to 3%. Twice the atoms raised silicon's by 11%. VASP's force constants, with our own sum, agreed within about 1% in one cell.", "cautions": ["Some of these results are doubtful; see the notes after them."], "at_300_k_w_per_m_k": 0.769, "its_standard_error_over_the_cells": 0.02, "by_cell_at_300_k_w_per_m_k": {"1": 0.762, "2": 0.868, "3": 0.775, "4": 0.717, "5": 0.751, "6": 0.739}, "thermal_diffusivity_at_300_k_mm2_per_s": 0.33, "by_temperature_w_per_m_k": {"100 K": 0.324, "150 K": 0.47, "200 K": 0.589, "250 K": 0.688, "300 K": 0.769, "400 K": 0.886, "500 K": 0.96, "600 K": 1.01}, "notes_on_the_results": {"cautions": ["In cell 2, halving or doubling the Gaussian changes the value at 300 K by 15%.", "In every cell, halving or doubling the Gaussian changes the value at 100 K by 19 to 34%."]}}, "minimum_thermal_conductivity": {"method": "Cahill and Pohl's formula, for comparison, with the speeds of sound from Voigt's averages of VASP's r²SCAN+rVV10 elastic constants. For those a learned potential proposed how the ions follow a strain.", "known_error": "For 17 films, the value at 300 K was a median 0.75 of the measured one, and 0.55 to 1.5 for eight in ten. It told them apart no better than one constant does.", "longitudinal_and_transverse_speeds_km_per_s": [10.1, 5.86], "at_300_k_w_per_m_k": 1.9, "at_high_temperature_w_per_m_k": 3.3}, "thermodynamics": {"method": "Our harmonic sums over the same r²SCAN+rVV10 modes of our DFT code, at constant volume.", "known_error": "They weren't checked against measurements. They leave out anharmonicity, expansion, the glass transition and the configurational entropy.", "heat_capacity_j_per_g_k": {"100 K": 0.203, "150 K": 0.415, "200 K": 0.669, "250 K": 0.932, "300 K": 1.18, "400 K": 1.57, "500 K": 1.86, "600 K": 2.06}, "vibrational_entropy_at_300_k_j_per_k_and_mole_of_atoms": 6.27, "zero_point_energy_mev_per_atom": 169.0}, "vibrations": {"method": "Our sums over the same harmonic r²SCAN+rVV10 modes and Allen–Feldman diffusivities of our DFT code, with the cells pooled. A participation ratio is 1 where all atoms share a mode's energy equally.", "known_error": "They weren't checked against measurements. In four cells of various glasses, VASP's wavenumbers agreed within about 5 cm⁻¹ (root mean square). So small a cell describes the lowest band poorly, and overstates a localised mode's participation ratio.", "columns": ["per cent of the modes", "their mean diffusivity in mm²/s", "per cent of the conductivity at 300 K", "their mean participation ratio at Γ", "per cent of the infrared intensity at Γ, by the Born charges of cells 1, 2, 4, 5 and 6"], "by_wavenumber_per_cm": {"0 to 200": [4.4, 1.168, 37.2, 0.23, 2.4], "200 to 400": [11.3, 0.446, 32.5, 0.26, 6.9], "400 to 600": [14.6, 0.186, 13.0, 0.31, 6.5], "600 to 800": [21.3, 0.152, 10.4, 0.33, 9.7], "800 to 1000": [25.3, 0.124, 6.2, 0.29, 9.5], "1000 to 1200": [10.4, 0.054, 0.7, 0.14, 6.4], "1200 to 1400": [0.9, 0.003, 0.0, 0.02, 0.9], "1400 to 1600": [0.3, 0.007, 0.0, 0.01, 3.0], "1600 to 1800": [0.3, 0.013, 0.0, 0.01, 4.1], "1800 to 2000": [0.3, 0.024, 0.0, 0.01, 7.4], "2000 to 2200": [0.8, 0.01, 0.0, 0.01, 16.0], "2200 to 2400": [1.4, 0.004, 0.0, 0.01, 9.6], "2400 to 2600": [1.3, 0.003, 0.0, 0.01, 8.6], "2600 to 2800": [6.5, 0.002, 0.0, 0.01, 8.8], "2800 to 3000": [0.8, 0.001, 0.0, 0.01, 0.2]}}, "dielectric_response": {"method": "Perturbation theory in r²SCAN+rVV10 by our DFT code, on a shifted 2×2×2 mesh, with the ions' part from the harmonic modes at Γ. One soft mode can dominate that part in a cell, so these are medians over cells 1, 2, 4, 5 and 6.", "known_error": "These weren't checked against measurements, and defect levels in a quenched cell's gap can inflate them. In 16 cells the electronic constant was a median 7% above that of a method in VASP, and the static one 11%.", "electronic_dielectric_constant": 7.97, "static_dielectric_constant": 10.9, "mean_born_charges_e": {"B": -0.03, "H": -0.31, "Si": 2.32}}, "run_times": ["r²SCAN+rVV10 relaxation, perturbation theory with a field and Allen–Feldman sums in our DFT code, 5 runs (129 to 132 atoms): 388 to 596 s each on 16 vCPUs (AMD EPYC).", "r²SCAN+rVV10 relaxation, perturbation theory and Allen–Feldman sums in our DFT code (132 atoms): 447 s on 16 vCPUs (AMD EPYC)."]}